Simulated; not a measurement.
{"formula": "Y(BH4)3", "space_group": "Fm-3c", "property": "point defect", "of": {"defect": "H vacancy"}, "method": {"name": "DD-RSH-CAM supercell at one k-point, with the atoms held where r²SCAN left them after a search in PBEsol, and corrected for its size", "program": "VASP 6.6.1, with our DFT code for the band gap and the permittivities, and pydefect 0.10.1 for the correction", "known_error": "Seven anion vacancies' levels were 0.2 eV from measured ones on average."}, "notes": ["Charges from +1 to −1 were calculated, in a supercell of 128 atoms whose images lie 11.0 Å apart. There, at one mean-value k-point, away from Γ, VASP relaxed six defect structures with PBEsol, and then, with r²SCAN, the best at each charge that the defect held. A relaxation stops, often at its first step in the second functional, once it is predicted to gain under 4 meV more in the first or 8 meV in the second, and that gain is counted. One that runs out of steps may have up to 50 meV left. The size correction (after Kumagai and Oba) uses a static permittivity of 5.0.", "Only the nearest neighbours are listed, so longer bonds may be left out.", "The remaining notes are on the crystal's structure and ground state.", "The gap in r²SCAN is typically 20 to 30% too narrow, by our tests."], "structure": {"cell": {"a": 10.993}, "sites": [["Y", "8b", 0, 0, 0], ["B", "24c", 0.25, 0, 0], ["H", "96i", 0, 0.0927, 0.1886]], "relaxed_in": "r²SCAN", "starting_structure": "a calculated one from the Open Quantum Materials Database"}, "values": {"host_band_gap_eV": 8.17, "stable_charges": [1, 0, -1], "transition_levels": [{"charges": "+1/0", "above_valence_band_eV": 5.48, "below_conduction_band_eV": 2.69}, {"charges": "0/-1", "above_valence_band_eV": 6.86, "below_conduction_band_eV": 1.3}]}, "ground_state": {"method": "r²SCAN", "program": "our DFT code", "energy_above_hull_meV_per_atom": 0, "magnetic_order": "none"}, "notes_on_the_results": {"notes": ["VASP then ran DD-RSH-CAM on three of the defect's structures and on the perfect cell, with the atoms held. Those are the states that were stable in r²SCAN or might become so, and the hybrid hasn't tested any other charge. The valence-band top is the perfect cell's highest level, moved by r²SCAN's step from its k-point to the true top, and the gap of 8.2 eV is DD-RSH-CAM's by our DFT code. DD-RSH-CAM's share of exact exchange falls from 100% at short range to 37% at long range, which is the inverse of the crystal's electronic permittivity, and is half way between at 0.4 Å.", "As the Fermi level rises through the gap, the defect's charge goes from +1 to 0, then −1. (+1/0) lies 5.48 eV above the valence-band top and 2.69 eV below the conduction-band bottom. (0/−1) lies 6.86 eV above the valence-band top and 1.30 eV below the conduction-band bottom.", "Counting from the valence-band top, the study from r²SCAN's energies, in HSE06's gap of 5.9 eV, has (+1/0) at 3.84 eV; (0/−1) at 5.38 eV. That puts (+1/0) 2.05 eV and (0/−1) 0.51 eV below HSE06's conduction-band bottom.", "At a charge of +1, one B atom nearby moves 1.4 Å away from the site, and then has 4 H at 1.20 to 1.29 Å. At a charge of 0, with one unpaired electron and 59% of the atoms' spin on one B, its nearest B (at first 1.22 Å away) moves about 0.1 Å outwards. At a charge of −1, its nearest B (at first 1.22 Å away) moves about 0.1 Å inwards."]}, "run_times": {"this_property": ["Our DFT code, r²SCAN DFPT permittivity and Born charges with their ground state (32 atoms, 3×3×3 k-mesh, further k-points of its own for the field's response): 10 s on 16 vCPUs (AMD EPYC).", "Our DFT code, RPA@r²SCAN dielectric matrix at one q-point with its ground state (32 atoms, 1 k-point, 1,385 empty bands, 150 eV screening cutoff): 11 s on 16 vCPUs (AMD EPYC).", "Our DFT code, DD-RSH-CAM single point (32 atoms, 16 k-points): 11 s on 16 vCPUs (AMD EPYC).", "Our DFT code, r²SCAN single point (32 atoms, 3×3×3 k-mesh): 4 s on 4 vCPUs (AMD EPYC).", "Our DFT code, HSE06 single point (32 atoms, 16 k-points): 14 s on 16 vCPUs (Intel Xeon).", "Our DFT code, r²SCAN single point with band energies (32 atoms, 4×4×4 k-mesh, bands at 4 k-points): 4 s on 4 vCPUs (AMD EPYC).", "Our DFT code, r²SCAN DFPT Γ-point phonons, permittivity and Born charges with their ground state (32 atoms, 3×3×3 k-mesh, further k-points of its own for the field's response): 15 s on 16 vCPUs (AMD EPYC).", "pydefect, finite-size charge corrections, 7 runs: 2 to 3 s each on 4 vCPUs, summing to 15 s.", "Its runs, timed or not, include those on the perfect crystal, and the semilocal search for the defect's structures."]}}